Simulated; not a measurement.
{"formula": "Cs2TcCl2F4", "space_group": "C2/m", "property": "effective masses", "method": {"name": "r²SCAN+rVV10 without spin–orbit coupling or phonons, as the bare bands' conductivity masses, averaged over each edge's carriers at 300 K", "program": "The DFT code and BoltzTraP2 26.3.1"}, "notes": ["A carrier's mass is the harmonic mean over directions.", "The distance to the next band is the least at one k-point, among the states within 0.1 eV of the edge.", "The moments are held in their order, which a real crystal may have lost at 300 K. Another order, even of nearly the same energy, can halve or double a heavy mass.", "Values are capped at 50 mₑ. A heavier mass is only rough, and the interpolation's noise can make it far too light.", "The remaining notes are on the crystal's structure and ground state.", "Without a U, the gap in r²SCAN+rVV10 of a compound with moments on an open d shell can be several times too narrow.", "r²SCAN+rVV10 can choose the wrong magnetic order, or give one to a crystal that really has none."], "caution": "Some of these results are doubtful; see the notes after them.", "values": {"electron_mass_mₑ": "over 50", "electron_masses_by_direction_mₑ": {"along b": "over 50", "at 12° from [101]": "over 50", "at 24° from [10−1]": "over 50"}, "electron_density_of_states_mass_mₑ": 32, "effective_density_of_conduction_states_at_300_K_per_cm3": 4.6e+21, "distance_to_the_next_conduction_band_of_its_spin_eV": 0.0, "hole_mass_mₑ": "over 50", "hole_masses_by_direction_mₑ": {"along b": "over 50", "at 13° from c": "over 50", "at 13° from the normal to the bc plane": "over 50"}, "hole_density_of_states_mass_mₑ": 28, "effective_density_of_valence_states_at_300_K_per_cm3": 3.7e+21, "distance_to_the_next_valence_band_of_its_spin_eV": 0.13}, "structure": {"cell": {"a": 10.822, "b": 6.778, "c": 5.522, "beta": 86.47}, "sites": [["Cs", "4i", 0.3517, 0, 0.7518], ["Tc", "2a", 0, 0, 0], ["Cl", "4i", 0.1532, 0, 0.2846], ["F", "8j", 0.0894, 0.2099, 0.8235]], "relaxed_in": "r²SCAN+rVV10", "starting_structure": "a calculated one from the Alexandria database"}, "ground_state": {"method": "r²SCAN+rVV10", "program": "dft", "energy_above_hull_meV_per_atom": 53, "magnetic_order": "antiferromagnetic"}, "notes_on_the_results": {"notes": ["Electrons: 68 mₑ along b, 120 at 12° from [101] and 170 at 24° from [10−1], with a harmonic mean of 100. Their density-of-states mass, with all bands and valleys, is 32.1 mₑ. At the edge's own wavevector, the next band of its spin lies 0.02 eV higher. Among the states within 0.1 eV of the edge, that vertical distance falls to zero.", "Holes: 210 mₑ along b, 820 at 13° from c and 5700 at 13° from the normal to the bc plane, with a harmonic mean of 490. Their density-of-states mass, with all bands and valleys, is 27.9 mₑ. At the edge's own wavevector, the next band of its spin lies 0.24 eV lower. Among the states within 0.1 eV of the edge, that vertical distance falls to about 0.13 eV.", "The magnetic cell is twice as large as the crystal's primitive cell. That folds the bands, so the next band can be the same one, brought from another wavevector."], "on_the_method": {"known_error": "We have no test on magnets or on bands as narrow as its electrons' and holes', whose masses depend strongly on the functional, and whose real carriers often hop as small polarons."}}, "run_times": {"this_property": ["r²SCAN+rVV10 single point with band energies, 5 runs (18 atoms, 96 k-points, spin-polarised): from 17 s (bands at 1 k-point) to 76 s (bands at 320 k-points) on 16 vCPUs (Intel Xeon), summing to 3.2 min.", "BoltzTraP2, band interpolation and Boltzmann transport (18 atoms, 12 bands, 46 irreducible k-points): 5 s on 4 vCPUs (AMD EPYC).", "Together these used 52 vCPU-minutes."]}}